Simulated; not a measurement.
{"step": "Si3H8* → SiH3SiH2* + SiH3*", "covered_by": "CO*, 4 in the cell, or 3.6 a nm²", "face": "CoSi₂(111)", "about": "Part of a network of reactions for the thermal atomic layer deposition of CoSi2 on itself. The slab was cut from the crystal at rev-vdW-DF2's lattice (a = 5.349 Å), and is 10.7 Å thick, with its lowest 50% of atoms held and Si outermost. In rev-vdW-DF2 it had the lowest surface energy of 18 endings of 9 low-index faces that aren't polar, each in its smallest cell, at chemical potentials midway between those of the film's equilibria with its two neighbouring solids. In rev-vdW-DF2's tests of this slab with Cl, CO and an adatom, a finer k-mesh than the energies' moved an energy of adsorption by up to 0.02 eV (1.6%), a wider cell (where the site was the same) by 0.01 eV (1.2%), and more held layers by 0.09 eV (7.5%), where the percentages are of those energies' mean size.", "method": "Plane-wave PAW DFT in our DFT code. rev-vdW-DF2 made the structures and vibrations, from starts that learned potentials proposed, and r²SCAN+rVV10, optB88-vdW and RPBE are single points on those structures. optB88-vdW is close kin to rev-vdW-DF2, so their agreement shows little. RPBE has no dispersion, so it binds large fragments too weakly, to the slab and to each other. A star marks what is adsorbed. Energies are electronic, with no zero-point energy unless they say so. PET-MAD ran with D3 dispersion. The slab is Co36Si72, with its lowest 54 atoms held, in a cell of 1.12 nm² by 30 Å, with a dipole correction. Its k-mesh is 2×2 shifted for structures and 3×3 shifted for energies, which are extrapolated from a Gaussian smearing of 0.2 eV. Each energy had a search for lower electronic states. rev-vdW-DF2's also tested for a magnet, and the other methods have spin only where it found one. In a bond or a structure the slab's atoms are marked (s) and the layer's (l), and z is from the slab's highest atom under the layer alone. Atoms count as bonded within 1.22 times the sum of their covalent radii plus 0.1 Å, and hollows of different stacking aren't told apart. Wavenumbers are with the slab held still, so by the reduced mass the stretch of a bond to one of its atoms is too low, by up to about half where that atom is much the lighter. The layer is held still too, so the stretch of a heavy atom's bond to one of its light atoms can be several times too low. The layer's copies are spectators, and whatever the equation names is added to them. Every structure has that same count, which stay whole on the slab but are arranged anew, and its energy is taken against the layer alone, as its own search arranged it, which needn't be the lowest way. What is added can squeeze the spectators into the rest of a small cell, which can cost more than on a wide face at this coverage. Only a metal atom that is added, bare or in a complex, may bond to spectators, and not if one of its ligands is their like. Any other bond to one counts as another species, and so as another step. Whether such a layer would form, or last at a process's temperature, isn't tested here. Each reactant and product is at its lowest found, in a cell of its own with the whole layer. But Si3H8* was sought by landing the free molecule, so a lower form may lie behind a barrier. A path may pass through such a form, and the values still count from the given one.", "the_layer_alone_in_rev-vdW-DF2": {"copies_by_their_bonds": {"C to 1 Co": 4}}, "search": "The learned potential PET-MAD began 18 scans and 40 guesses with the bonds half made, tried tops in 64 further arrangements of the spectators, and refined the lowest. DFT tried 2 of its lowest paths, and a lower one may exist. Moves between sites, of the spectators too, are taken to be faster than the step.", "known_errors": ["Against 15 barriers of small molecules on Ru, Rh, Ir and NiAl, derived from measurements (three are those of functionals that match molecular beams, one of them RPBE), the mean absolute error was 0.41 eV (46% of the mean size) in rev-vdW-DF2, 0.50 (55%) in r²SCAN+rVV10, 0.35 (39%) in optB88-vdW and 0.16 (18%) in RPBE. On average rev-vdW-DF2 put the 7 from the gas 0.56 eV (77%) too low, the 5 splittings on the surface 0.29 eV (31%) too low and the 3 recombinations 0.28 eV (22%) too high. In rev-vdW-DF2, 29 differences between them of over 0.2 eV (0.87 on average) were 58% off, and 86% had the right sign. So rev-vdW-DF2 missed our pass mark (0.2 eV and 25%, with differences under 50% off and 85% right in sign). RPBE met it. Trends between faces are barely tested. No measured case had a halogen, a precursor or a large ligand, or was on Mo or a silicide.", "That check is of clean faces. Among spectators only two values were checked, water's binding among O on Ru and CO's barrier to burning among O on Rh (with 0.44 of a layer, against the measured 0.5), and the mean absolute error was 0.18 eV (20% of the mean size) in rev-vdW-DF2, 0.33 (37%) in r²SCAN+rVV10, 0.18 (21%) in optB88-vdW and 0.27 (30%) in RPBE. These are too few for a pass.", "A lower arrangement may exist. A fragment that is no step's reactant has seldom had such a start.", "Of 161 random states and tops on covered faces, a search twice as long from another seed found one lower by over 0.1 eV for 29 (18%), by 1.12 eV at most, and only a higher one for 25. It found one for 1 of the 2 that had none.", "In 14 random cases with no spin in the narrower cells, VASP's r²SCAN+rVV10 gave the saddles' heights over their two ends within 0.008 eV of this program's on average (1.0% of their mean size), and 0.04 eV at worst."], "outcome": "The top is a saddle that was converged on DFT's forces, with a negative curvature along its mode. DFT relaxations from its two sides gave the structures before and after it. Those could stop at 0.05 eV/Å, so either may be a shelf and no true minimum.", "top_above_the_reactants_eV": {"covered": {"rev-vdW-DF2": 0.85, "r²SCAN+rVV10": 0.88, "optB88-vdW": 0.98, "RPBE": 1.27, "range": "0.42 eV, 42% of their mean size (0.13 eV without RPBE)"}, "clean": {"rev-vdW-DF2": 0.76, "r²SCAN+rVV10": 0.73, "optB88-vdW": 0.88, "RPBE": 0.97}}, "top_above_the_free_molecule_eV": {"covered": {"rev-vdW-DF2": 0.36, "r²SCAN+rVV10": 0.41, "optB88-vdW": 0.33, "RPBE": 1.65, "range": "1.32 eV, 192% of their mean size (0.08 eV without RPBE)", "signs": "agree"}, "clean": {"rev-vdW-DF2": 0.24, "r²SCAN+rVV10": 0.24, "optB88-vdW": 0.26, "RPBE": 1.26}}, "top_above_the_products_eV": {"covered": {"rev-vdW-DF2": 1.76, "r²SCAN+rVV10": 2.09, "optB88-vdW": 1.66, "RPBE": 1.76, "range": "0.43 eV, 24% of their mean size (0.43 eV without RPBE)"}, "clean": {"rev-vdW-DF2": 2.59, "r²SCAN+rVV10": 3.16, "optB88-vdW": 2.3, "RPBE": 2.45}}, "reaction_energy_eV": {"covered": {"rev-vdW-DF2": -0.91, "r²SCAN+rVV10": -1.21, "optB88-vdW": -0.68, "RPBE": -0.49, "range": "0.72 eV, 88% of their mean size (0.53 eV without RPBE)", "signs": "agree"}, "clean": {"rev-vdW-DF2": -1.83, "r²SCAN+rVV10": -2.43, "optB88-vdW": -1.42, "RPBE": -1.48}}, "rise_of_the_top_from_the_clean_face_eV": {"rev-vdW-DF2": 0.12, "r²SCAN+rVV10": 0.17, "optB88-vdW": 0.07, "RPBE": 0.39, "range": "0.32 eV, 171% of their mean size (0.10 eV without RPBE)", "signs": "agree"}, "rates": {"about": "By transition-state theory, at kT/h over the highest in free energy of the top and the two sides, with no tunnelling, diffusion or count of equivalent paths. Where two fragments meet, a constant is per site, and is to be multiplied by both coverages. The adsorbate's atoms vibrate harmonically on a rigid slab, with imaginary modes and those under 50 cm⁻¹ raised to that, which understates the entropy of what is loosely bound. They leave out the layer's own vibrations and the entropy of its arrangements.", "°C": [200, 300, 400], "forward": {"rev-vdW-DF2_zero_point_change_to_the_top_eV": -0.02, "rev-vdW-DF2_prefactor_over_the_top_at_300_°C_per_s": "2.5e+11", "log10_rate_constant_per_s": {"rev-vdW-DF2": [2.6, 4.1, 5.2], "r²SCAN+rVV10": [2.3, 3.9, 5.0], "optB88-vdW": [1.2, 3.0, 4.2], "RPBE": [-1.9, 0.4, 2.1], "range": [4.5, 3.7, 3.1], "range_without_RPBE": [1.4, 1.1, 1.0]}}, "backward": {"rev-vdW-DF2_zero_point_change_to_the_top_eV": -0.01, "rev-vdW-DF2_prefactor_over_the_top_at_300_°C_per_s": "3.3e+12", "log10_rate_constant_per_s": {"rev-vdW-DF2": [-6.1, -2.8, -0.5], "r²SCAN+rVV10": [-9.6, -5.7, -3.0], "optB88-vdW": [-5.0, -1.9, 0.2], "RPBE": [-6.1, -2.8, -0.5], "range": [4.6, 3.8, 3.2], "range_without_RPBE": [4.6, 3.8, 3.2]}}, "from_the_gas": {"about": "Of an ideal gas that is trapped at every collision, and then either leaves or takes this step, on 15 sites a nm². It assumes a free way to where the path begins, which may be a ready hole in the layer, so the real chance may be orders of magnitude lower.", "collisions_per_site_and_s_at_10_Pa": [8400.0, 7600.0, 7000.0], "log10_chance_per_collision_if_the_way_in_is_free": {"rev-vdW-DF2": [-9.5, -8.6, -8.0], "r²SCAN+rVV10": [-10.0, -9.1, -8.4], "optB88-vdW": [-9.1, -8.4, -7.8], "RPBE": [-23.2, -20.0, -17.7], "range": [14.1, 11.6, 9.9], "range_without_RPBE": [0.9, 0.7, 0.6]}}}, "in_rev-vdW-DF2": {"apart": {"Si3H8*": "it lies clear of the slab", "SiH3SiH2*": "Si to 1 Co and 2 Si", "SiH3*": "Si to 1 Co and 3 Si"}, "along_the_path": {"before": {"eV_against_the_top_on_the_structures_mesh": -0.79, "parting_Si1–Si5_Å": 2.35, "bonded": "it lies clear of the slab"}, "top": {"eV_against_the_top_on_the_structures_mesh": 0.0, "parting_Si1–Si5_Å": 2.67, "bonded": "Si to 1 Si (×2)"}, "after": {"eV_against_the_top_on_the_structures_mesh": -1.37, "parting_Si1–Si5_Å": 3.48, "bonded": "Si to 1 Co and 2 Si; Si to 1 Si"}}, "at_the_top": {"bonds_to_the_slab_Å": {"Si1–Si(s)": [2.69], "Si5–Si(s)": [2.52]}, "own_bonds_Å": {"Si1–H2": 1.51, "Si1–H3": 1.49, "Si1–H4": 1.49, "Si1–Si5": 2.67, "Si5–H6": 1.52, "Si5–H7": 1.5, "Si5–Si8": 2.36, "Si8–H9": 1.5, "Si8–H10": 1.49, "Si8–H11": 1.49}, "bader_charge_e": 0.11, "bader_charges_e": {"Si1": 1.95, "Si5": 1.23, "Si8": 2.01}, "work_function_eV": {"the_layer_alone": 5.38, "with_it": 5.05}, "wavenumbers_cm-1": "123i 56 67 95 100 129 153 166 233 237 406 444 449 474 488 521 597 665 775 835 870 891 899 906 926 1924 2043 2090 2133 2150 2154 2167 2184", "to_the_nearest_spectators_Å": ["H4–C(l) 2.82", "H3–C(l) 2.84", "H3–C(l) 3.52"], "structure_Å": "Si1 0.00 0.00 2.53; H2 0.46 -0.35 3.92; H3 -1.36 -0.59 2.42; H4 -0.01 1.49 2.46; Si5 2.28 -1.36 2.32; H6 3.52 -1.88 1.62; H7 2.77 -0.25 3.20; Si8 1.29 -3.15 3.49; H9 1.90 -4.43 3.01; H10 -0.18 -3.19 3.20; H11 1.50 -3.01 4.96; Si(s) 1.17 -0.62 0.19; C(l) 1.22 3.81 1.45; C(l) -2.75 -2.88 1.48; C(l) -4.60 0.42 1.46"}}, "notes": ["In RPBE the reactant lies above the free molecule at this structure, so barriers and rates from that state mean little there."], "doubts": ["Some of these results are doubtful; see the notes after them."], "notes_on_the_results": {"doubts": ["In rev-vdW-DF2 1 of 6 starts of SiH3SiH2* didn't stay as they were. The lowest of those became SiH2SiH2* + H*, 0.08 eV above the given state, which may be short-lived.", "SiH3SiH2* on the clean face is 0.34 eV higher in rev-vdW-DF2 in the lowest pose found with no bond past the usual limit."]}, "run_times": ["a search for a fragment's layers with the learned potential PET-MAD (144 atoms): 5,457 s on 16 vCPUs (AMD EPYC).", "anneals by molecular dynamics, and relaxations with a learned potential, and not DFT (116 atoms): 148 s on one shared H100.", "relaxations with a learned potential, and not DFT (116 atoms): 1 s on one shared H100.", "rev-vdW-DF2 relaxation of a slab in our DFT code, 4 runs (116 atoms): 117 to 134 s each on 16 vCPUs (AMD EPYC, Intel Xeon).", "rev-vdW-DF2 single point on a slab in our DFT code, with a search for lower electronic states, 4 runs (116 to 127 atoms): 44 to 869 s each on 16 vCPUs (AMD EPYC, Intel Xeon).", "a search for a fragment's poses with the learned potential PET-MAD (119 atoms): 894 s on 16 vCPUs (AMD EPYC).", "a search for a step's saddles with the learned potential PET-MAD, 2 runs (119 to 127 atoms): 3,535 to 4,249 s each on 16 vCPUs (AMD EPYC, Intel Xeon).", "a search for a fragment's poses among spectators with the learned potential PET-MAD (127 atoms): 609 s on 16 vCPUs (Intel Xeon).", "rev-vdW-DF2 search for a saddle and its ends in our DFT code, with the learned potential PET-MAD choosing the steps (127 atoms): 1,265 s on 16 vCPUs (Intel Xeon).", "r²SCAN+rVV10 single point on a slab in our DFT code, with a search for lower electronic states, 2 runs (116 to 127 atoms): 240 to 807 s each on 16 vCPUs (AMD EPYC, Intel Xeon).", "optB88-vdW single point on a slab in our DFT code, with a search for lower electronic states, 2 runs (116 to 127 atoms): 61 to 160 s each on 16 vCPUs (AMD EPYC).", "RPBE single point on a slab in our DFT code, with a search for lower electronic states, 2 runs (116 to 127 atoms): 39 to 86 s each on 16 vCPUs (AMD EPYC, Intel Xeon).", "rev-vdW-DF2 force constants of an adsorbate by finite differences in our DFT code, 2 runs (127 atoms): 523 to 600 s each on 16 vCPUs (AMD EPYC, Intel Xeon)."]}